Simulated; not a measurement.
{"formula": "Cu3In2GaSe6", "space_group": "C2", "property": "surface energy and band edges", "of": {"face": "(2 2 -1)", "terminations": ["Cu3In2Ga, with 2 Se at 0.70 Å beneath it as cut", "4 Se, with 2 Se at 0.19 Å beneath it as cut"]}, "method": {"name": "r²SCAN on a slab", "program": "dft"}, "notes": ["The cut breaks 3.5 Cu–Se (2.41 to 2.43 Å), 2.3 In–Se (2.60 to 2.62 Å) and 1.2 Ga–Se (2.45 Å) bonds per nm², for the two new faces together.", "The slab's two sides differ, so its energy and stress are their means, and any pair of numbers is in the order of the terminations.", "The slab is bare and stoichiometric. A learned potential (PET-OMat) chose its cut.", "The remaining notes are on the crystal's structure and ground state.", "r²SCAN puts Cu's and Ag's filled d levels too high, so such a compound's gap is typically 0.6 to 1.1 eV too narrow, and can close."], "caution": "Some of these results are doubtful; see the notes after them.", "values": {"mean_surface_energy_J_per_m2": null, "ionisation_energy_eV": null, "electron_affinity_eV": null}, "structure": {"cell": {"a": 8.107, "b": 11.491, "c": 12.828, "beta": 108.41}, "sites": [["Cu", "2a", 0, 0, 0], ["Cu", "2b", 0, 0.2508, 0.5], ["Cu", "4c", 0.1661, 0.502, 0.3288], ["Cu", "4c", 0.1717, 0.7517, 0.8412], ["In", "2a", 0, 0.501, 0], ["In", "2b", 0, 0.7516, 0.5], ["In", "4c", 0.1656, 1.0014, 0.3295], ["Ga", "4c", 0.1659, 0.2509, 0.8318], ["Se", "4c", 0.0745, 0.6287, 0.6802], ["Se", "4c", 0.0765, 0.8686, 0.1552], ["Se", "4c", 0.089, 0.3692, 0.1752], ["Se", "4c", 0.0968, 0.1321, 0.6652], ["Se", "4c", 0.2306, 0.3798, 0.4897], ["Se", "4c", 0.2326, 0.1303, -0.0034]], "relaxed_in": "r²SCAN", "starting_structure": "a calculated one from the Materials Project", "slab": {"atoms": 144, "thickness_A": 19.9, "surface_cell": {"a": 7.03, "b": 24.34, "gamma": 90.0}}}, "ground_state": {"method": "r²SCAN", "program": "dft", "energy_above_hull_meV_per_atom": 4, "magnetic_order": "none"}, "notes_on_the_results": {"notes": ["Those differ slightly, which adds to the error of any difference between the runs, and can by itself fail a check.", "As cut, the slab seems to have an electric field inside, from a polar cut or from charge that passes between its sides, and it wasn't relaxed. Another termination of this face needn't have one. Such a field tilts a slab's levels, and makes its energy depend on its thickness. So its figures are unreliable, and none is given as a value."], "on_the_method": {"known_error": "None applies, since it gives no value."}}, "run_times": {"this_property": ["The learned potential PET-OMat, first guess at the structure, which DFT may not use (24 atoms): 8 s on 4 vCPUs (AMD EPYC).", "The learned potential PET-OMat, screening and relaxations of candidate slabs, 6 runs: from 72 s (at most 128 atoms, 1 face) to 10 min (at most 128 atoms, 15 faces) on 16 vCPUs (AMD EPYC), summing to 23 min.", "r²SCAN single point, 30 runs: from 21 s (24 atoms, 16 k-points, cell with vacuum) to 18 min (144 atoms, 24 k-points, cell with vacuum) on 16 vCPUs (AMD EPYC), summing to 1.9 h.", "r²SCAN single point, 2 runs (24 atoms, 9 k-points, cell with vacuum): 43 to 45 s each on 4 vCPUs (AMD EPYC).", "r²SCAN relaxation in a fixed cell, 6 runs (cell with vacuum): from 40 s (24 atoms, 16 k-points, 4 steps) to 2.7 min (120 atoms, 4 k-points, 5 steps) on 16 vCPUs (AMD EPYC), summing to 8.9 min.", "r²SCAN single point with band energies, 4 runs: from 21 s (24 atoms, 45 k-points, bands at 1 k-point) to 9.5 min (120 atoms, 9 k-points, bands at 14 k-points, cell with vacuum) on 16 vCPUs (AMD EPYC), summing to 13 min.", "r²SCAN single point with band energies (24 atoms, 30 k-points, bands at 1 k-point): 58 s on 4 vCPUs (AMD EPYC).", "HSE06 single point (24 atoms, 30 k-points): 54 s on 32 vCPUs (AMD EPYC).", "HSE06 single point, 3 runs (cell with vacuum): from 83 s (24 atoms, 9 k-points) to 8.2 min (72 atoms, 4 k-points) on 16 vCPUs (AMD EPYC), summing to 11 min.", "HSE06 single point (24 atoms, 30 k-points): 11 min on 32 vCPUs (Intel Xeon).", "HSE06 single point with band energies (24 atoms, 30 k-points, bands at 5 k-points): 76 s on 32 vCPUs (AMD EPYC).", "Together these used 53 vCPU-hours.", "These runs were for 7 cuts of its faces together."]}}